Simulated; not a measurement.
{"material": "amorphous Ba₀.₇La₀.₃O₁.₁₅ on GaN", "family": "amorphous insulators on GaN and silicon carbide", "design": {"channel": "GaN", "host": "Ba", "guest": "La", "share": 0.3, "nitrogen": 0}, "what": "one periodic stack of amorphous Ba₀.₇La₀.₃O₁.₁₅ and GaN(0001), with two interfaces", "formula": "Ba32Ga120La14H18N120O62", "method": "Quenched from the melt with the learned potential PET-MAD, and partly relaxed in r²SCAN with the channel's inner planes held. The barriers use this stack's line-up, HSE06 edges for the channel, and dielectric-dependent PBE0 edges for the vibrating glass. The channel is two mirrored halves, whose backs are capped with hydrogen and face each other across a gap.", "check_against_measurements": {"summary": "Barriers for holes were compared with 18 photoemission values from three groups, mostly of simple oxides on GaN. A change of insulator within one group's values was 0.63 eV off, against 1.03 eV for predicting no change, but among the metal oxides alone it was hardly better than predicting no change. Barriers for electrons failed the same check (1.6 eV off, no better than no change), and oxynitrides, the interface's own dipole and the other properties are unchecked.", "properties": {"barrier for holes": {"bar": "missed, with an error in a change of 0.63 eV, where 0.5 was allowed and predicting no change gives 1.03", "least_change_taken_as_resolved": "0.65 eV"}}, "failed": {"barrier for electrons": "an error in a change of 1.63 eV, against a bar of 0.50 and 1.60 for predicting no change"}}, "known_limit": "Against 12 measured cases on GaN and SiC, ten of this method's conduction edges were within about 0.8 eV, as often high as low. MgO's was about 3 eV too low, and that of an oxide of Al and Ti 1.5 eV too high. So a change in the barrier for electrons between insulators was no better than predicting none.", "caveats": ["By our own rule, a cell is partly crystallised if its cations' strongest Bragg peak is over half a perfect crystal's. Glassy ones have 0.15 to 0.4 of it, and some lie between.", "The hybrid's gaps of these glasses can miss those of real films by about 2 eV either way. Silica's is 9.9 eV against a measured 8.9 (Afanas'ev and Stesmans, 2000), and MgO's barriers on GaN are 2.3 eV for holes and 0.1 for electrons, against a measured 1.2 and 2.8 (Supardan and colleagues, 2019)."], "quench_ps": 13.8, "partly_crystallised": false, "strongest_bragg_peak_of_the_cations": 0.323, "barriers_ev": {"electrons": 1.553, "holes": -0.521}, "r2scan_gap_at_one_k_point_ev": 1.071, "largest_force_left_ev_angstrom": 0.126, "structure_from_learned_potential": {"lattice_angstrom": [[9.567, 5.524, 0.0], [-9.567, 5.524, 0.0], [0.0, 0.0, 53.43]], "sites_fractional": [["Ga", 0.0118, 0.4976, 0.5219], ["Ga", 0.1751, 0.8387, 0.527], ["Ga", 0.9944, 0.9961, 0.528], ["Ga", 0.1655, 0.3463, 0.5236], ["Ga", 0.3156, 0.6487, 0.5241], ["Ga", 0.3316, 0.1769, 0.5266], ["Ga", 0.5062, 0.4989, 0.516], ["Ga", 0.6572, 0.8199, 0.5268], ["Ga", 0.4959, 0.9962, 0.5182], ["Ga", 0.6655, 0.329, 0.5283], ["Ga", 0.8452, 0.6624, 0.5256], ["Ga", 0.8295, 0.1579, 0.5273], ["N", 0.1659, 0.672, 0.5117], ["N", 0.334, 0.0088, 0.5133], ["N", 0.1607, 0.1711, 0.5147], ["N", 0.3397, 0.4995, 0.5111], ["N", 0.4884, 0.8226, 0.5142], ["N", 0.5039, 0.3309, 0.5124], ["N", 0.6758, 0.6648, 0.5128], ["N", 0.8239, 0.9892, 0.5143], ["N", 0.6656, 0.1633, 0.5138], ["N", 0.8364, 0.4902, 0.5138], ["N", 0.0066, 0.8357, 0.5142], ["N", 0.9914, 0.323, 0.5119], ["Ga", 0.1663, 0.6685, 0.4755], ["Ga", 0.3309, 0.0007, 0.4761], ["Ga", 0.1648, 0.1662, 0.4774], ["Ga", 0.3322, 0.4995, 0.4744], ["Ga", 0.4994, 0.8306, 0.4761], ["Ga", 0.5005, 0.3296, 0.4756], ["Ga", 0.6711, 0.6697, 0.4756], ["Ga", 0.8332, 0.9992, 0.4776], ["Ga", 0.6695, 0.169, 0.4765], ["Ga", 0.833, 0.4986, 0.4768], ["Ga", 0.0013, 0.8344, 0.4774], ["Ga", 0.998, 0.3311, 0.4757], ["N", 0.0, 0.5, 0.4645], ["N", 0.1667, 0.8333, 0.4645], ["N", 0.0, 0.0, 0.4645], ["N", 0.1667, 0.3333, 0.4645], ["N", 0.3333, 0.6667, 0.4645], ["N", 0.3333, 0.1667, 0.4645], ["N", 0.5, 0.5, 0.4645], ["N", 0.6667, 0.8333, 0.4645], ["N", 0.5, 0.0, 0.4645], ["N", 0.6667, 0.3333, 0.4645], ["N", 0.8333, 0.6667, 0.4645], ["N", 0.8333, 0.1667, 0.4645], ["Ga", 0.0, 0.5, 0.4279], ["Ga", 0.1667, 0.8333, 0.4279], ["Ga", 0.0, 0.0, 0.4279], ["Ga", 0.1667, 0.3333, 0.4279], ["Ga", 0.3333, 0.6667, 0.4279], ["Ga", 0.3333, 0.1667, 0.4279], ["Ga", 0.5, 0.5, 0.4279], ["Ga", 0.6667, 0.8333, 0.4279], ["Ga", 0.5, 0.0, 0.4279], ["Ga", 0.6667, 0.3333, 0.4279], ["Ga", 0.8333, 0.6667, 0.4279], ["Ga", 0.8333, 0.1667, 0.4279], ["N", 0.1667, 0.6667, 0.4159], ["N", 0.3333, 1.0, 0.4159], ["N", 0.1667, 0.1667, 0.4159], ["N", 0.3333, 0.5, 0.4159], ["N", 0.5, 0.8333, 0.4159], ["N", 0.5, 0.3333, 0.4159], ["N", 0.6667, 0.6667, 0.4159], ["N", 0.8333, 1.0, 0.4159], ["N", 0.6667, 0.1667, 0.4159], ["N", 0.8333, 0.5, 0.4159], ["N", 0.0, 0.8333, 0.4159], ["N", 1.0, 0.3333, 0.4159], ["Ga", 0.1667, 0.6667, 0.3793], ["Ga", 0.3333, 1.0, 0.3793], ["Ga", 0.1667, 0.1667, 0.3793], ["Ga", 0.3333, 0.5, 0.3793], ["Ga", 0.5, 0.8333, 0.3793], ["Ga", 0.5, 0.3333, 0.3793], ["Ga", 0.6667, 0.6667, 0.3793], ["Ga", 0.8333, 1.0, 0.3793], ["Ga", 0.6667, 0.1667, 0.3793], ["Ga", 0.8333, 0.5, 0.3793], ["Ga", 0.0, 0.8333, 0.3793], ["Ga", 1.0, 0.3333, 0.3793], ["N", 0.0, 0.5, 0.3673], ["N", 0.1667, 0.8333, 0.3673], ["N", 0.0, 0.0, 0.3673], ["N", 0.1667, 0.3333, 0.3673], ["N", 0.3333, 0.6667, 0.3673], ["N", 0.3333, 0.1667, 0.3673], ["N", 0.5, 0.5, 0.3673], ["N", 0.6667, 0.8333, 0.3673], ["N", 0.5, 0.0, 0.3673], ["N", 0.6667, 0.3333, 0.3673], ["N", 0.8333, 0.6667, 0.3673], ["N", 0.8333, 0.1667, 0.3673], ["Ga", 0.0, 0.5, 0.3307], ["Ga", 0.1667, 0.8333, 0.3307], ["Ga", 0.0, 0.0, 0.3307], ["Ga", 0.1667, 0.3333, 0.3307], ["Ga", 0.3333, 0.6667, 0.3307], ["Ga", 0.3333, 0.1667, 0.3307], ["Ga", 0.5, 0.5, 0.3307], ["Ga", 0.6667, 0.8333, 0.3307], ["Ga", 0.5, 0.0, 0.3307], ["Ga", 0.6667, 0.3333, 0.3307], ["Ga", 0.8333, 0.6667, 0.3307], ["Ga", 0.8333, 0.1667, 0.3307], ["N", 0.1667, 0.6667, 0.3187], ["N", 0.3333, 1.0, 0.3187], ["N", 0.1667, 0.1667, 0.3187], ["N", 0.3333, 0.5, 0.3187], ["N", 0.5, 0.8333, 0.3187], ["N", 0.5, 0.3333, 0.3187], ["N", 0.6667, 0.6667, 0.3187], ["N", 0.8333, 1.0, 0.3187], ["N", 0.6667, 0.1667, 0.3187], ["N", 0.8333, 0.5, 0.3187], ["N", 0.0, 0.8333, 0.3187], ["N", 1.0, 0.3333, 0.3187], ["H", 0.3333, 1.0, 0.2996], ["H", 0.1667, 0.1667, 0.2996], ["H", 0.3333, 0.5, 0.2996], ["H", 0.5, 0.8333, 0.2996], ["H", 0.6667, 0.6667, 0.2996], ["H", 0.6667, 0.1667, 0.2996], ["H", 0.8333, 0.5, 0.2996], ["H", 0.0, 0.8333, 0.2996], ["H", 1.0, 0.3333, 0.2996], ["Ga", 0.9964, 0.51, 0.9968], ["Ga", 0.1726, 0.8511, 0.0028], ["Ga", 0.9923, 0.9758, 0.0004], ["Ga", 0.1591, 0.3298, 0.998], ["Ga", 0.335, 0.6676, 0.9985], ["Ga", 0.309, 0.1408, 0.0005], ["Ga", 0.5017, 0.4981, 0.9976], ["Ga", 0.6696, 0.8334, 0.0068], ["Ga", 0.499, 0.0043, 0.9985], ["Ga", 0.6626, 0.3321, 0.006], ["Ga", 0.8351, 0.6857, 0.0004], ["Ga", 0.8345, 0.1625, 0.9973], ["N", 0.1683, 0.6737, 0.01], ["N", 0.3429, 0.0022, 0.0149], ["N", 0.1536, 0.1609, 0.0114], ["N", 0.3322, 0.4968, 0.0103], ["N", 0.5022, 0.837, 0.0113], ["N", 0.487, 0.3218, 0.0097], ["N", 0.6608, 0.662, 0.0131], ["N", 0.8368, 0.0006, 0.0127], ["N", 0.67, 0.1674, 0.0112], ["N", 0.8269, 0.507, 0.0105], ["N", 0.0019, 0.8261, 0.0158], ["N", 0.9953, 0.3388, 0.0097], ["Ga", 0.1668, 0.6674, 0.0477], ["Ga", 0.3348, 0.0005, 0.0502], ["Ga", 0.1647, 0.1666, 0.0483], ["Ga", 0.3328, 0.4992, 0.0475], ["Ga", 0.4981, 0.8336, 0.0489], ["Ga", 0.4962, 0.3318, 0.0485], ["Ga", 0.6658, 0.6642, 0.0497], ["Ga", 0.8361, 0.0025, 0.0494], ["Ga", 0.6672, 0.1645, 0.0487], ["Ga", 0.8354, 0.5029, 0.0486], ["Ga", 0.0005, 0.8331, 0.0508], ["Ga", 0.9996, 0.3343, 0.0472], ["N", 0.0, 0.5, 0.0606], ["N", 0.1667, 0.8333, 0.0606], ["N", 0.0, 0.0, 0.0606], ["N", 0.1667, 0.3333, 0.0606], ["N", 0.3333, 0.6667, 0.0606], ["N", 0.3333, 0.1667, 0.0606], ["N", 0.5, 0.5, 0.0606], ["N", 0.6667, 0.8333, 0.0606], ["N", 0.5, 0.0, 0.0606], ["N", 0.6667, 0.3333, 0.0606], ["N", 0.8333, 0.6667, 0.0606], ["N", 0.8333, 0.1667, 0.0606], ["Ga", 0.0, 0.5, 0.0972], ["Ga", 0.1667, 0.8333, 0.0972], ["Ga", 0.0, 0.0, 0.0972], ["Ga", 0.1667, 0.3333, 0.0972], ["Ga", 0.3333, 0.6667, 0.0972], ["Ga", 0.3333, 0.1667, 0.0972], ["Ga", 0.5, 0.5, 0.0972], ["Ga", 0.6667, 0.8333, 0.0972], ["Ga", 0.5, 0.0, 0.0972], ["Ga", 0.6667, 0.3333, 0.0972], ["Ga", 0.8333, 0.6667, 0.0972], ["Ga", 0.8333, 0.1667, 0.0972], ["N", 0.1667, 0.6667, 0.1092], ["N", 0.3333, 1.0, 0.1092], ["N", 0.1667, 0.1667, 0.1092], ["N", 0.3333, 0.5, 0.1092], ["N", 0.5, 0.8333, 0.1092], ["N", 0.5, 0.3333, 0.1092], ["N", 0.6667, 0.6667, 0.1092], ["N", 0.8333, 1.0, 0.1092], ["N", 0.6667, 0.1667, 0.1092], ["N", 0.8333, 0.5, 0.1092], ["N", 0.0, 0.8333, 0.1092], ["N", 1.0, 0.3333, 0.1092], ["Ga", 0.1667, 0.6667, 0.1458], ["Ga", 0.3333, 1.0, 0.1458], ["Ga", 0.1667, 0.1667, 0.1458], ["Ga", 0.3333, 0.5, 0.1458], ["Ga", 0.5, 0.8333, 0.1458], ["Ga", 0.5, 0.3333, 0.1458], ["Ga", 0.6667, 0.6667, 0.1458], ["Ga", 0.8333, 1.0, 0.1458], ["Ga", 0.6667, 0.1667, 0.1458], ["Ga", 0.8333, 0.5, 0.1458], ["Ga", 0.0, 0.8333, 0.1458], ["Ga", 1.0, 0.3333, 0.1458], ["N", 0.0, 0.5, 0.1578], ["N", 0.1667, 0.8333, 0.1578], ["N", 0.0, 0.0, 0.1578], ["N", 0.1667, 0.3333, 0.1578], ["N", 0.3333, 0.6667, 0.1578], ["N", 0.3333, 0.1667, 0.1578], ["N", 0.5, 0.5, 0.1578], ["N", 0.6667, 0.8333, 0.1578], ["N", 0.5, 0.0, 0.1578], ["N", 0.6667, 0.3333, 0.1578], ["N", 0.8333, 0.6667, 0.1578], ["N", 0.8333, 0.1667, 0.1578], ["Ga", 0.0, 0.5, 0.1944], ["Ga", 0.1667, 0.8333, 0.1944], ["Ga", 0.0, 0.0, 0.1944], ["Ga", 0.1667, 0.3333, 0.1944], ["Ga", 0.3333, 0.6667, 0.1944], ["Ga", 0.3333, 0.1667, 0.1944], ["Ga", 0.5, 0.5, 0.1944], ["Ga", 0.6667, 0.8333, 0.1944], ["Ga", 0.5, 0.0, 0.1944], ["Ga", 0.6667, 0.3333, 0.1944], ["Ga", 0.8333, 0.6667, 0.1944], ["Ga", 0.8333, 0.1667, 0.1944], ["N", 0.1667, 0.6667, 0.2064], ["N", 0.3333, 1.0, 0.2064], ["N", 0.1667, 0.1667, 0.2064], ["N", 0.3333, 0.5, 0.2064], ["N", 0.5, 0.8333, 0.2064], ["N", 0.5, 0.3333, 0.2064], ["N", 0.6667, 0.6667, 0.2064], ["N", 0.8333, 1.0, 0.2064], ["N", 0.6667, 0.1667, 0.2064], ["N", 0.8333, 0.5, 0.2064], ["N", 0.0, 0.8333, 0.2064], ["N", 1.0, 0.3333, 0.2064], ["H", 0.3333, 1.0, 0.2255], ["H", 0.1667, 0.1667, 0.2255], ["H", 0.3333, 0.5, 0.2255], ["H", 0.5, 0.8333, 0.2255], ["H", 0.6667, 0.6667, 0.2255], ["H", 0.6667, 0.1667, 0.2255], ["H", 0.8333, 0.5, 0.2255], ["H", 0.0, 0.8333, 0.2255], ["H", 1.0, 0.3333, 0.2255], ["O", 0.5438, 0.515, 0.964], ["La", 0.1129, 0.7114, 0.8101], ["O", 0.8181, 0.1181, 0.9641], ["O", 0.0432, 0.6447, 0.906], ["O", 0.7106, 0.3746, 0.917], ["O", 0.2197, 0.7632, 0.7394], ["La", 0.3643, 0.4735, 0.8146], ["Ba", 0.4113, 0.1663, 0.8255], ["Ba", 0.4047, 0.8457, 0.8793], ["O", 0.6444, 0.3205, 0.5621], ["Ba", 0.5087, 0.5536, 0.8823], ["La", 0.4819, 0.3774, 0.7429], ["Ba", 0.5437, 0.9025, 0.8125], ["O", 0.176, 0.0379, 0.8531], ["O", 0.2444, 0.2118, 0.7256], ["O", 0.5872, 0.6707, 0.8004], ["O", 0.192, 0.0184, 0.608], ["O", 0.5635, 0.8902, 0.6137], ["O", 0.0991, 0.5464, 0.675], ["O", 0.3386, 0.2146, 0.5596], ["O", 0.8043, 0.3258, 0.631], ["Ba", 0.704, 0.0823, 0.6491], ["O", 0.4123, 0.3279, 0.7866], ["Ba", 0.2664, 0.4361, 0.6965], ["O", 0.5821, 0.0285, 0.9075], ["La", 0.3678, 0.6994, 0.7604], ["O", 0.6017, 0.1262, 0.8373], ["La", 0.1915, 0.1971, 0.8834], ["Ba", 0.2894, 0.79, 0.6895], ["La", 0.1277, 0.2711, 0.7583], ["Ba", 0.5457, 0.6747, 0.6388], ["O", 0.002, 0.1983, 0.9021], ["La", 0.022, 0.8081, 0.5865], ["O", 0.4755, 0.0104, 0.965], ["O", 0.1603, 0.7237, 0.852], ["O", 0.0542, 0.014, 0.759], ["O", 0.5818, 0.4735, 0.8387], ["Ba", 0.7737, 0.0926, 0.8705], ["La", 0.7304, 0.7497, 0.8378], ["Ba", 0.7076, 0.5073, 0.795], ["Ba", 0.4764, 0.1753, 0.9292], ["O", 0.7987, 0.7658, 0.6046], ["O", 0.8549, 0.636, 0.5588], ["O", 0.0517, 0.6349, 0.6078], ["O", 0.3076, 0.4863, 0.6149], ["O", 0.284, 0.3982, 0.8565], ["O", 0.8171, 0.9873, 0.8243], ["La", 0.0329, 0.0343, 0.7083], ["Ba", 0.9111, 0.5683, 0.6506], ["O", 0.4701, 0.6835, 0.6832], ["O", 0.9431, 0.5123, 0.7879], ["Ba", 0.8906, 0.2771, 0.8104], ["O", 0.2275, 0.8468, 0.5599], ["O", 0.367, 0.3362, 0.9119], ["O", 0.3526, 0.6783, 0.9646], ["Ba", 0.0382, 0.0639, 0.943], ["La", 0.7678, 0.9533, 0.5876], ["Ba", 0.409, 0.1714, 0.6873], ["Ba", 0.2962, 0.6806, 0.5926], ["O", 0.1252, 0.2956, 0.8004], ["O", 0.928, 0.1016, 0.6175], ["O", 0.5048, 0.4325, 0.6994], ["O", 0.871, 0.8242, 0.9743], ["Ba", 0.0722, 0.3601, 0.642], ["O", 0.5502, 0.7794, 0.8554], ["La", 0.2605, 0.9936, 0.7528], ["Ba", 0.5955, 0.8992, 0.9441], ["O", 0.184, 0.9903, 0.9767], ["O", 0.0627, 0.1773, 0.6742], ["O", 0.9836, 0.9818, 0.5619], ["O", 0.2951, 0.65, 0.8006], ["La", 0.6635, 0.6789, 0.7008], ["Ba", 0.1285, 0.5023, 0.8755], ["O", 0.1567, 0.9448, 0.6894], ["O", 0.1752, 0.4994, 0.5471], ["O", 0.7148, 0.5782, 0.745], ["Ba", 0.1971, 0.7626, 0.943], ["O", 0.2695, 0.9437, 0.7938], ["Ba", 0.6236, 0.5559, 0.5786], ["O", 0.3274, 0.4919, 0.7436], ["Ba", 0.7775, 0.8307, 0.765], ["O", 0.5766, 0.8962, 0.7621], ["O", 0.1542, 0.3142, 0.9636], ["Ba", 0.7407, 0.4208, 0.8694], ["O", 0.837, 0.1636, 0.5611], ["Ba", 0.4178, 0.0806, 0.5851], ["Ba", 0.803, 0.6022, 0.9355], ["La", 0.3466, 0.4865, 0.9421], ["O", 0.1562, 0.9855, 0.91], ["Ba", 0.9569, 0.525, 0.7411], ["O", 0.783, 0.7182, 0.6653], ["O", 0.9073, 0.3487, 0.8546], ["O", 0.6047, 0.7604, 0.5588], ["O", 0.4766, 0.1587, 0.7369], ["Ba", 0.869, 0.3842, 0.5857], ["Ba", 0.059, 0.0312, 0.8113], ["Ba", 0.6755, 0.0784, 0.727], ["O", 0.9468, 0.2863, 0.7417], ["Ba", 0.1579, 0.214, 0.5884], ["O", 0.8041, 0.698, 0.879], ["Ba", 0.0018, 0.9559, 0.6449], ["Ba", 0.9041, 0.3216, 0.9338], ["O", 0.9801, 0.5425, 0.9635], ["La", 0.0507, 0.8152, 0.8785], ["O", 0.7938, 0.9082, 0.7179], ["O", 0.5415, 0.0467, 0.684], ["O", 0.914, 0.7506, 0.8138], ["O", 0.3725, 0.6471, 0.9101]]}, "structure_after_r2scan": {"lattice_angstrom": [[9.567, 5.524, 0.0], [-9.567, 5.524, 0.0], [0.0, 0.0, 53.43]], "sites_fractional": [["Ga", 0.0139, 0.4992, 0.5232], ["Ga", 0.1747, 0.8397, 0.5271], ["Ga", 0.9945, 0.9974, 0.5281], ["Ga", 0.1654, 0.3471, 0.5241], ["Ga", 0.3168, 0.6509, 0.5247], ["Ga", 0.3318, 0.1796, 0.5269], ["Ga", 0.5053, 0.4997, 0.5171], ["Ga", 0.6577, 0.8218, 0.527], ["Ga", 0.4962, 0.9981, 0.519], ["Ga", 0.6669, 0.3311, 0.5286], ["Ga", 0.8451, 0.6635, 0.526], ["Ga", 0.8306, 0.1602, 0.5275], ["N", 0.167, 0.6731, 0.5118], ["N", 0.3344, 0.0106, 0.5134], ["N", 0.1607, 0.1722, 0.5145], ["N", 0.3393, 0.5007, 0.5113], ["N", 0.4891, 0.8248, 0.514], ["N", 0.5046, 0.3328, 0.5124], ["N", 0.6754, 0.6656, 0.5129], ["N", 0.8242, 0.9909, 0.5143], ["N", 0.666, 0.1647, 0.5138], ["N", 0.8384, 0.4922, 0.514], ["N", 0.0062, 0.8366, 0.5141], ["N", 0.9929, 0.3253, 0.5119], ["Ga", 0.1662, 0.6684, 0.476], ["Ga", 0.331, 0.0011, 0.4765], ["Ga", 0.1647, 0.1665, 0.4777], ["Ga", 0.3323, 0.4997, 0.4749], ["Ga", 0.4991, 0.8309, 0.4765], ["Ga", 0.5007, 0.3302, 0.476], ["Ga", 0.671, 0.6694, 0.4761], ["Ga", 0.833, 0.9994, 0.4778], ["Ga", 0.6694, 0.169, 0.4769], ["Ga", 0.8335, 0.4986, 0.4774], ["Ga", 0.0012, 0.8344, 0.4777], ["Ga", 0.9981, 0.3315, 0.476], ["N", 0.0, 0.5, 0.4645], ["N", 0.1667, 0.8333, 0.4645], ["N", 0.0, 0.0, 0.4645], ["N", 0.1667, 0.3333, 0.4645], ["N", 0.3333, 0.6667, 0.4645], ["N", 0.3333, 0.1667, 0.4645], ["N", 0.5, 0.5, 0.4645], ["N", 0.6667, 0.8333, 0.4645], ["N", 0.5, 0.0, 0.4645], ["N", 0.6667, 0.3333, 0.4645], ["N", 0.8333, 0.6667, 0.4645], ["N", 0.8333, 0.1667, 0.4645], ["Ga", 0.0, 0.5, 0.4279], ["Ga", 0.1667, 0.8333, 0.4279], ["Ga", 0.0, 0.0, 0.4279], ["Ga", 0.1667, 0.3333, 0.4279], ["Ga", 0.3333, 0.6667, 0.4279], ["Ga", 0.3333, 0.1667, 0.4279], ["Ga", 0.5, 0.5, 0.4279], ["Ga", 0.6667, 0.8333, 0.4279], ["Ga", 0.5, 0.0, 0.4279], ["Ga", 0.6667, 0.3333, 0.4279], ["Ga", 0.8333, 0.6667, 0.4279], ["Ga", 0.8333, 0.1667, 0.4279], ["N", 0.1667, 0.6667, 0.4159], ["N", 0.3333, 1.0, 0.4159], ["N", 0.1667, 0.1667, 0.4159], ["N", 0.3333, 0.5, 0.4159], ["N", 0.5, 0.8333, 0.4159], ["N", 0.5, 0.3333, 0.4159], ["N", 0.6667, 0.6667, 0.4159], ["N", 0.8333, 1.0, 0.4159], ["N", 0.6667, 0.1667, 0.4159], ["N", 0.8333, 0.5, 0.4159], ["N", 0.0, 0.8333, 0.4159], ["N", 1.0, 0.3333, 0.4159], ["Ga", 0.1667, 0.6667, 0.3793], ["Ga", 0.3333, 1.0, 0.3793], ["Ga", 0.1667, 0.1667, 0.3793], ["Ga", 0.3333, 0.5, 0.3793], ["Ga", 0.5, 0.8333, 0.3793], ["Ga", 0.5, 0.3333, 0.3793], ["Ga", 0.6667, 0.6667, 0.3793], ["Ga", 0.8333, 1.0, 0.3793], ["Ga", 0.6667, 0.1667, 0.3793], ["Ga", 0.8333, 0.5, 0.3793], ["Ga", 0.0, 0.8333, 0.3793], ["Ga", 1.0, 0.3333, 0.3793], ["N", 0.0, 0.5, 0.3673], ["N", 0.1667, 0.8333, 0.3673], ["N", 0.0, 0.0, 0.3673], ["N", 0.1667, 0.3333, 0.3673], ["N", 0.3333, 0.6667, 0.3673], ["N", 0.3333, 0.1667, 0.3673], ["N", 0.5, 0.5, 0.3673], ["N", 0.6667, 0.8333, 0.3673], ["N", 0.5, 0.0, 0.3673], ["N", 0.6667, 0.3333, 0.3673], ["N", 0.8333, 0.6667, 0.3673], ["N", 0.8333, 0.1667, 0.3673], ["Ga", 0.0, 0.5, 0.3307], ["Ga", 0.1667, 0.8333, 0.3307], ["Ga", 0.0, 0.0, 0.3307], ["Ga", 0.1667, 0.3333, 0.3307], ["Ga", 0.3333, 0.6667, 0.3307], ["Ga", 0.3333, 0.1667, 0.3307], ["Ga", 0.5, 0.5, 0.3307], ["Ga", 0.6667, 0.8333, 0.3307], ["Ga", 0.5, 0.0, 0.3307], ["Ga", 0.6667, 0.3333, 0.3307], ["Ga", 0.8333, 0.6667, 0.3307], ["Ga", 0.8333, 0.1667, 0.3307], ["N", 0.1667, 0.6667, 0.3187], ["N", 0.3333, 1.0, 0.3187], ["N", 0.1667, 0.1667, 0.3187], ["N", 0.3333, 0.5, 0.3187], ["N", 0.5, 0.8333, 0.3187], ["N", 0.5, 0.3333, 0.3187], ["N", 0.6667, 0.6667, 0.3187], ["N", 0.8333, 1.0, 0.3187], ["N", 0.6667, 0.1667, 0.3187], ["N", 0.8333, 0.5, 0.3187], ["N", 0.0, 0.8333, 0.3187], ["N", 1.0, 0.3333, 0.3187], ["H", 0.3333, 1.0, 0.2996], ["H", 0.1667, 0.1667, 0.2996], ["H", 0.3333, 0.5, 0.2996], ["H", 0.5, 0.8333, 0.2996], ["H", 0.6667, 0.6667, 0.2996], ["H", 0.6667, 0.1667, 0.2996], ["H", 0.8333, 0.5, 0.2996], ["H", 0.0, 0.8333, 0.2996], ["H", 1.0, 0.3333, 0.2996], ["Ga", 0.0011, 0.5124, 0.9965], ["Ga", 0.1703, 0.8489, 0.0022], ["Ga", 0.9976, 0.9815, 0.0003], ["Ga", 0.1629, 0.3328, 0.9984], ["Ga", 0.3415, 0.6717, 0.9988], ["Ga", 0.3097, 0.1418, 0.0006], ["Ga", 0.5003, 0.4983, 0.998], ["Ga", 0.687, 0.8345, 0.0021], ["Ga", 0.5009, 0.0034, 0.9983], ["Ga", 0.6629, 0.3324, 0.0053], ["Ga", 0.8295, 0.6809, 0.001], ["Ga", 0.8373, 0.1653, 0.9976], ["N", 0.1721, 0.6759, 0.0103], ["N", 0.3415, 0.0004, 0.0145], ["N", 0.1581, 0.165, 0.0122], ["N", 0.3333, 0.499, 0.011], ["N", 0.5147, 0.8399, 0.0103], ["N", 0.4879, 0.322, 0.0101], ["N", 0.6587, 0.6588, 0.0139], ["N", 0.8425, 0.0061, 0.013], ["N", 0.6707, 0.1686, 0.0113], ["N", 0.8286, 0.506, 0.0105], ["N", 0.9992, 0.8249, 0.0152], ["N", 0.9984, 0.3414, 0.01], ["Ga", 0.1674, 0.6677, 0.0475], ["Ga", 0.3349, 0.0003, 0.0497], ["Ga", 0.1648, 0.167, 0.0483], ["Ga", 0.3331, 0.4996, 0.0475], ["Ga", 0.5018, 0.8344, 0.0475], ["Ga", 0.4962, 0.3319, 0.0482], ["Ga", 0.6652, 0.6654, 0.0495], ["Ga", 0.8351, 0.0017, 0.0489], ["Ga", 0.6674, 0.1647, 0.0483], ["Ga", 0.8352, 0.5029, 0.0483], ["Ga", 0.0001, 0.833, 0.0503], ["Ga", 0.9998, 0.3345, 0.047], ["N", 0.0, 0.5, 0.0606], ["N", 0.1667, 0.8333, 0.0606], ["N", 0.0, 0.0, 0.0606], ["N", 0.1667, 0.3333, 0.0606], ["N", 0.3333, 0.6667, 0.0606], ["N", 0.3333, 0.1667, 0.0606], ["N", 0.5, 0.5, 0.0606], ["N", 0.6667, 0.8333, 0.0606], ["N", 0.5, 0.0, 0.0606], ["N", 0.6667, 0.3333, 0.0606], ["N", 0.8333, 0.6667, 0.0606], ["N", 0.8333, 0.1667, 0.0606], ["Ga", 0.0, 0.5, 0.0972], ["Ga", 0.1667, 0.8333, 0.0972], ["Ga", 0.0, 0.0, 0.0972], ["Ga", 0.1667, 0.3333, 0.0972], ["Ga", 0.3333, 0.6667, 0.0972], ["Ga", 0.3333, 0.1667, 0.0972], ["Ga", 0.5, 0.5, 0.0972], ["Ga", 0.6667, 0.8333, 0.0972], ["Ga", 0.5, 0.0, 0.0972], ["Ga", 0.6667, 0.3333, 0.0972], ["Ga", 0.8333, 0.6667, 0.0972], ["Ga", 0.8333, 0.1667, 0.0972], ["N", 0.1667, 0.6667, 0.1092], ["N", 0.3333, 1.0, 0.1092], ["N", 0.1667, 0.1667, 0.1092], ["N", 0.3333, 0.5, 0.1092], ["N", 0.5, 0.8333, 0.1092], ["N", 0.5, 0.3333, 0.1092], ["N", 0.6667, 0.6667, 0.1092], ["N", 0.8333, 1.0, 0.1092], ["N", 0.6667, 0.1667, 0.1092], ["N", 0.8333, 0.5, 0.1092], ["N", 0.0, 0.8333, 0.1092], ["N", 1.0, 0.3333, 0.1092], ["Ga", 0.1667, 0.6667, 0.1458], ["Ga", 0.3333, 1.0, 0.1458], ["Ga", 0.1667, 0.1667, 0.1458], ["Ga", 0.3333, 0.5, 0.1458], ["Ga", 0.5, 0.8333, 0.1458], ["Ga", 0.5, 0.3333, 0.1458], ["Ga", 0.6667, 0.6667, 0.1458], ["Ga", 0.8333, 1.0, 0.1458], ["Ga", 0.6667, 0.1667, 0.1458], ["Ga", 0.8333, 0.5, 0.1458], ["Ga", 0.0, 0.8333, 0.1458], ["Ga", 1.0, 0.3333, 0.1458], ["N", 0.0, 0.5, 0.1578], ["N", 0.1667, 0.8333, 0.1578], ["N", 0.0, 0.0, 0.1578], ["N", 0.1667, 0.3333, 0.1578], ["N", 0.3333, 0.6667, 0.1578], ["N", 0.3333, 0.1667, 0.1578], ["N", 0.5, 0.5, 0.1578], ["N", 0.6667, 0.8333, 0.1578], ["N", 0.5, 0.0, 0.1578], ["N", 0.6667, 0.3333, 0.1578], ["N", 0.8333, 0.6667, 0.1578], ["N", 0.8333, 0.1667, 0.1578], ["Ga", 0.0, 0.5, 0.1944], ["Ga", 0.1667, 0.8333, 0.1944], ["Ga", 0.0, 0.0, 0.1944], ["Ga", 0.1667, 0.3333, 0.1944], ["Ga", 0.3333, 0.6667, 0.1944], ["Ga", 0.3333, 0.1667, 0.1944], ["Ga", 0.5, 0.5, 0.1944], ["Ga", 0.6667, 0.8333, 0.1944], ["Ga", 0.5, 0.0, 0.1944], ["Ga", 0.6667, 0.3333, 0.1944], ["Ga", 0.8333, 0.6667, 0.1944], ["Ga", 0.8333, 0.1667, 0.1944], ["N", 0.1667, 0.6667, 0.2064], ["N", 0.3333, 1.0, 0.2064], ["N", 0.1667, 0.1667, 0.2064], ["N", 0.3333, 0.5, 0.2064], ["N", 0.5, 0.8333, 0.2064], ["N", 0.5, 0.3333, 0.2064], ["N", 0.6667, 0.6667, 0.2064], ["N", 0.8333, 1.0, 0.2064], ["N", 0.6667, 0.1667, 0.2064], ["N", 0.8333, 0.5, 0.2064], ["N", 0.0, 0.8333, 0.2064], ["N", 1.0, 0.3333, 0.2064], ["H", 0.3333, 1.0, 0.2255], ["H", 0.1667, 0.1667, 0.2255], ["H", 0.3333, 0.5, 0.2255], ["H", 0.5, 0.8333, 0.2255], ["H", 0.6667, 0.6667, 0.2255], ["H", 0.6667, 0.1667, 0.2255], ["H", 0.8333, 0.5, 0.2255], ["H", 0.0, 0.8333, 0.2255], ["H", 1.0, 0.3333, 0.2255], ["O", 0.5399, 0.5125, 0.9647], ["La", 0.1374, 0.7352, 0.811], ["O", 0.8221, 0.1251, 0.9645], ["O", 0.0359, 0.6485, 0.9054], ["O", 0.7174, 0.3877, 0.9178], ["O", 0.2342, 0.7852, 0.7404], ["La", 0.3882, 0.4959, 0.8149], ["Ba", 0.4299, 0.1876, 0.827], ["Ba", 0.4266, 0.889, 0.8757], ["O", 0.6436, 0.322, 0.562], ["Ba", 0.5191, 0.5783, 0.8827], ["La", 0.5048, 0.3982, 0.7438], ["Ba", 0.5651, 0.9201, 0.812], ["O", 0.1962, 0.0571, 0.8541], ["O", 0.2654, 0.2252, 0.7259], ["O", 0.6168, 0.6979, 0.8017], ["O", 0.191, 0.0255, 0.6073], ["O", 0.5618, 0.895, 0.6125], ["O", 0.1094, 0.5578, 0.675], ["O", 0.3379, 0.2264, 0.5592], ["O", 0.808, 0.3381, 0.6319], ["Ba", 0.6956, 0.0872, 0.6484], ["O", 0.4472, 0.3564, 0.7878], ["Ba", 0.2866, 0.4522, 0.6969], ["O", 0.597, 0.0461, 0.9093], ["La", 0.3813, 0.7174, 0.7601], ["O", 0.5856, 0.1107, 0.8439], ["La", 0.2058, 0.2166, 0.8829], ["Ba", 0.303, 0.8067, 0.6899], ["La", 0.1448, 0.2887, 0.7583], ["Ba", 0.5579, 0.6818, 0.6393], ["O", 0.0167, 0.2129, 0.9033], ["La", 0.0193, 0.8118, 0.5872], ["O", 0.4743, 0.0165, 0.9652], ["O", 0.177, 0.7417, 0.8534], ["O", 0.0716, 0.0334, 0.7598], ["O", 0.6029, 0.4976, 0.8405], ["Ba", 0.7882, 0.1093, 0.8697], ["La", 0.7502, 0.7737, 0.8391], ["Ba", 0.7308, 0.5329, 0.7966], ["Ba", 0.4811, 0.1855, 0.9283], ["O", 0.7933, 0.7665, 0.604], ["O", 0.8541, 0.6384, 0.5591], ["O", 0.0513, 0.6409, 0.6077], ["O", 0.3114, 0.4875, 0.6133], ["O", 0.2987, 0.4157, 0.8566], ["O", 0.8384, 0.013, 0.8256], ["La", 0.0526, 0.0489, 0.709], ["Ba", 0.92, 0.5827, 0.6521], ["O", 0.4881, 0.7013, 0.6824], ["O", 0.9672, 0.5401, 0.7885], ["Ba", 0.9223, 0.3057, 0.8089], ["O", 0.2271, 0.8507, 0.5598], ["O", 0.379, 0.3518, 0.9115], ["O", 0.3579, 0.6811, 0.9653], ["Ba", 0.0412, 0.0738, 0.9416], ["La", 0.7678, 0.9572, 0.5882], ["Ba", 0.4227, 0.1899, 0.6886], ["Ba", 0.2991, 0.684, 0.5938], ["O", 0.1515, 0.3165, 0.8004], ["O", 0.9246, 0.1081, 0.6175], ["O", 0.5247, 0.4525, 0.6997], ["O", 0.8347, 0.8251, 0.977], ["Ba", 0.0752, 0.3675, 0.6439], ["O", 0.5678, 0.8013, 0.8564], ["La", 0.2829, 0.0168, 0.7541], ["Ba", 0.6007, 0.908, 0.9433], ["O", 0.1685, 0.9888, 0.9777], ["O", 0.0846, 0.1957, 0.6747], ["O", 0.9832, 0.9847, 0.5617], ["O", 0.3203, 0.6734, 0.8012], ["La", 0.6797, 0.6971, 0.701], ["Ba", 0.1432, 0.521, 0.8757], ["O", 0.1666, 0.9563, 0.6876], ["O", 0.1732, 0.5004, 0.5475], ["O", 0.7373, 0.5994, 0.7454], ["Ba", 0.2127, 0.7634, 0.9399], ["O", 0.2885, 0.9689, 0.7954], ["Ba", 0.6197, 0.5573, 0.5792], ["O", 0.3456, 0.5077, 0.7441], ["Ba", 0.7958, 0.851, 0.7647], ["O", 0.592, 0.9126, 0.7615], ["O", 0.1629, 0.3162, 0.9643], ["Ba", 0.7625, 0.4486, 0.8705], ["O", 0.8394, 0.1686, 0.561], ["Ba", 0.4118, 0.0842, 0.5854], ["Ba", 0.8196, 0.6202, 0.9331], ["La", 0.3492, 0.4919, 0.9416], ["O", 0.1707, 0.998, 0.9103], ["Ba", 0.9711, 0.5463, 0.7418], ["O", 0.7945, 0.7347, 0.6646], ["O", 0.9182, 0.3647, 0.8537], ["O", 0.5994, 0.761, 0.5585], ["O", 0.5, 0.181, 0.7378], ["Ba", 0.8701, 0.389, 0.5874], ["Ba", 0.0787, 0.051, 0.8119], ["Ba", 0.6935, 0.0975, 0.7272], ["O", 0.957, 0.3033, 0.7454], ["Ba", 0.1552, 0.2233, 0.589], ["O", 0.8149, 0.7202, 0.8825], ["Ba", 0.0153, 0.9718, 0.6467], ["Ba", 0.9016, 0.3259, 0.933], ["O", 0.9886, 0.5504, 0.9637], ["La", 0.0623, 0.8323, 0.878], ["O", 0.8129, 0.9268, 0.7179], ["O", 0.5477, 0.0556, 0.6842], ["O", 0.9403, 0.7721, 0.819], ["O", 0.3637, 0.6572, 0.9115]]}, "definitions": "The barrier for holes is the channel's valence edge less the insulator's, and that for electrons is the insulator's conduction edge less the channel's. By our own rule, the glass's valence edge passes over one filled level for every 20 anions, which in oxides usually puts it 0.2 to 0.7 eV under the highest, and with nitrogen can put it further. Its conduction edge passes over up to as many empty levels that are spread over fewer than ten atoms.", "run_times": ["r²SCAN and HSE06 on the channel's crystal (4 atoms): 11 s on 16 vCPUs (Intel Xeon).", "melt, quench and vibrations of the glass with PET-MAD, 6 runs (86 atoms): 1,152 to 1,899 s each on 4 vCPUs (AMD EPYC).", "r²SCAN relaxation of the glass in the DFT code, 6 runs (86 atoms): 140 to 1,143 s each on 16 vCPUs (AMD EPYC, Intel Xeon).", "levels of the glass in the DFT code, once with HSE06 and twice with dielectric-dependent PBE0, 6 runs (86 atoms): 268 to 925 s each on 16 vCPUs (AMD EPYC, Intel Xeon).", "melt and quench of the insulator on the channel with PET-MAD, 10 runs (276 atoms): 622 to 3,044 s each on 16 vCPUs (AMD EPYC, Intel Xeon).", "r²SCAN relaxation of the stack in the DFT code, 10 runs (366 atoms): 561 to 1,652 s each on 16 vCPUs (AMD EPYC, Intel Xeon)."]}